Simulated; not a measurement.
{"formula": "Zr2Rh", "space_group": "I4/mcm", "property": "optical response and colour of a metal", "method": {"name": "r²SCAN", "program": "dft", "known_error": "In our tests on 21 metals, its reflectance near 633 nm missed the measured one by 4 percentage points in the median, but by 19 to 28 in copper, TiN and AuAl₂, and in an earlier test by 38 in VN."}, "notes": ["The spectrum is that of independent particles, without local fields or spin–orbit coupling. The free electrons' damping isn't calculated, but taken as 0.1 eV. The transitions between bands are smeared by 0.1 eV, and their lifetimes, which would smooth peaks and dips, are left out.", "A reflectance is a flat surface's at normal incidence, and the colour is that of its mirror reflection in daylight. They and ε are means over polarisations. The film is free-standing and has that mean ε, and the sunlight is AM1.5G. The sphere is far smaller than the wavelength, and a value for a range is a mean over photon energy. The dip is the lowest clear local minimum from 390 to 750 nm, and its place is only rough.", "The lowest plasmon is taken as the first energy at which ε₁ rises through zero with an ε₂ under 2, or under 5 if that zero is sharp. The strongest peak of energy loss can lie far higher. Over 8 eV ε₁ often grazes zero, so the plasmon can be many eV wide, and another zero could have counted. Its energy hasn't been tested against measurement.", "The remaining notes are on the crystal's structure and ground state.", "A real form can lie above another if it is made at high pressure or temperature. DFT can also misrank two forms, as r²SCAN puts rutile above anatase, and hcp Co above bcc."], "values": {"unscreened_plasma_energy_of_free_electrons_eV": 3.59, "polarisation_of_plasmon_and_onset": "none, as they are those of the mean ε", "lowest_plasmon_eV": 10.26, "interband_onset_eV": null, "reflectance_percent": {"450 nm": 53, "550 nm": 61, "633 nm": 57, "650 nm": 57}, "permittivity_at_633_nm": {"ε1": 0.57, "ε2": 26}, "dip_in_reflectance": {"wavelength_nm": 660, "reflectance_percent": 57}, "interband_ε2": {"0.5 eV": 80, "0.75 eV": 61, "1 eV": 36, "1.25 eV": 36, "1.5 eV": 32, "2 eV": 26, "3 eV": 15, "5 eV": 9.3}, "colour_CIELAB": {"L*": 81, "a*": -2, "b*": 6, "C*": 6}, "sunlight_absorbed_by_an_opaque_piece_percent": 38, "daylight_through_a_10_nm_film_percent": 19, "width_of_hyperbolic_range_eV": 0.0, "absorption_of_a_small_sphere_in_water_um2_per_um3": {"400 to 700 nm": 14, "700 to 1350 nm": 4.5}, "mean_interband_ε2_from_800_to_2500_nm": 45}, "structure": {"cell": {"a": 6.487, "c": 5.668}, "sites": [["Zr", "8h", 0.1675, 0.6675, 0], ["Rh", "4a", 0, 0, 0.25]], "relaxed_in": "r²SCAN", "starting_structure": "a calculated one from the Materials Project"}, "ground_state": {"method": "r²SCAN", "program": "dft", "energy_above_hull_meV_per_atom": 7, "magnetic_order": "none"}, "notes_on_the_results": {"notes": ["The free electrons' plasma energy is 3.59 eV (3.6 across c and 3.7 along c). The mean ε₁ first rises through zero at 1.83 eV, but with an ε₂ of 24 that is too damped to count as a plasmon. The lowest zero that is sharp, or has little loss, is the plasmon at 10.26 eV.", "The mean ε₂ of the transitions between bands is already over 1 at 0.3 eV, the lowest energy that is looked at, so no onset is given. A clear window, in which it stays under 1 just above the plasmon, is looked for only where the plasmon lies under 5 eV.", "The absorption of a small sphere of it in water has no strong, clear peak between 0.5 and 5 eV, but rises to 57 μm² per μm³ by 5 eV. The sphere's plasmon needs ε₁ near −3.5 and a small ε₂.", "From 0.95 eV to 1.41 eV, ε₁ is negative for one polarisation and positive for another, and that is the widest of several such stretches. But to count as hyperbolic it has to be larger in size than ε₂ in both, and no such range is 0.05 eV wide. Within that stretch it comes nearest at 1.09 eV, where ε is −10 + 37i across c and 8.6 + 32i along c.", "The remaining notes are on the crystal's structure and ground state.", "The crystal lies 7 meV per atom above another structure of this formula, one built by analogy with a form of Ti₂Rh, in space group I4/mmm."]}, "run_times": {"this_property": ["r²SCAN single point with independent-particle optics (6 atoms, 8×8×8 k-mesh, 65 empty bands): 7.4 min on 4 vCPUs (AMD EPYC)."]}}